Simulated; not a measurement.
{"formula": "SrCa2WN4", "space_group": "Pmn2_1", "property": "Pockels effect", "method": {"name": "r²SCAN perturbation theory for χ⁽²⁾, the Raman tensors, the Born charges and the vibrations at Γ, in a clamped cell at 0 K and at low optical frequency", "program": "The DFT code, with our own scripts for combining those by Veithen, Gonze and Ghosez's formula", "known_error": "In our tests on ten bulk crystals with gaps over 1.5 eV in r²SCAN, a main entry was typically 16% from the measured one and 0.6 to 1.3 times it, but three or four times off against films of AlN and GaN, and other entries were rougher."}, "notes": ["r is in Voigt's notation, with x, y and z along a, b and c. Symmetry gives the entries that aren't listed, and all change sign in the inverted crystal.", "Each largest value is over all polarisations of the light and directions of the field. The field's sense, which isn't given, is the one that makes r positive, and its parts' signs follow that.", "A field E changes the refractive index n by −n³rE/2.", "The values leave out spin–orbit coupling.", "The remaining notes are on the crystal's structure and ground state.", "The gap in r²SCAN is typically 20 to 30% too narrow, by our tests."], "caution": "The crystal's structure or ground state is in some doubt; see the notes after the results.", "values": {"largest_r_pm_per_V": 3.21, "largest_n3r_pm_per_V": 32.6, "largest_n3r_over_the_permittivity_along_the_field_pm_per_V": 2.84, "of_the_largest_r": {"light_polarised": "along c", "field": "along c", "electrons_part_pm_per_V": 1.21, "ions_part_pm_per_V": 2.0, "clamped_permittivity_along_the_field": 11.5, "vibrations_that_give_most": [{"frequency_cm-1": 151, "part_pm_per_V": 1.38, "kinetic_energy": "66% on Sr and 22% on W"}, {"frequency_cm-1": 203, "part_pm_per_V": 0.66, "kinetic_energy": "80% on Ca and 14% on W"}, {"frequency_cm-1": 718, "part_pm_per_V": -0.31, "kinetic_energy": "92% on N"}]}, "r_pm_per_V": {"r33": 3.21, "r13": -2.04, "r23": -1.7, "r51": -1.38, "r42": -0.91}, "electrons_parts_pm_per_V": {"r33": 1.21, "r13": -1.03, "r23": -0.81, "r51": -1.03, "r42": -0.79}, "ions_parts_pm_per_V": {"r33": 2.0, "r13": -1.01, "r23": -0.88, "r51": -0.35, "r42": -0.12}, "refractive_indices_for_light_polarised": {"along a": 2.161, "along b": 2.138, "along c": 2.166}}, "structure": {"cell": {"a": 7.8, "b": 6.479, "c": 5.544}, "sites": [["Sr", "2a", 0, 0.1552, 0], ["Ca", "4b", 0.245, 0.3265, 0.4922], ["W", "2a", 0, 0.8149, 0.4651], ["N", "2a", 0, 0.1023, 0.5287], ["N", "2a", 0, 0.7974, 0.1324], ["N", "4b", 0.2031, 0.6826, 0.5658]], "relaxed_in": "r²SCAN", "starting_structure": "a calculated one from the Alexandria database"}, "ground_state": {"method": "r²SCAN", "program": "dft", "energy_above_hull_meV_per_atom": 18, "magnetic_order": "none"}, "notes_on_the_results": {"notes": ["The electrons' response keeps r²SCAN's own gap, which is about 3.2 eV on its k-mesh, though a mesh can miss the band edges. The cell is clamped, as above its acoustic resonances, so the part that a piezoelectric strain adds is left out.", "The product n³r is largest for about the same light and field as r.", "The ratio of n³r to the clamped permittivity along the field is largest for about the same light and field as r.", "The remaining notes are on the crystal's structure and ground state.", "The crystal lies 18 meV per atom above another structure of this formula, a measured one (COD 7222546) in space group Pbca."]}, "run_times": {"this_property": ["r²SCAN DFPT Raman tensors and χ⁽²⁾ with their ground state (16 atoms, 18 k-points, 48-point k-mesh for the density and further k-points of its own for the field's response): 2.0 min on 16 vCPUs (Intel Xeon).", "r²SCAN DFPT Γ-point phonons, permittivity and Born charges with their ground state (16 atoms, 36 k-points, further k-points of its own for the field's response): 30 s on 16 vCPUs (AMD EPYC).", "Together these used 39 vCPU-minutes."]}}